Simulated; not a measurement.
{"formula": "NaTlMgF6", "space_group": "P4_2nm", "property": "refractive index and optical absorption", "method": {"name": "r²SCAN by independent particles, moved to HSE06's gap, without excitons, local fields, phonons or spin–orbit coupling", "program": "dft", "known_error": "In our tests on 54 crystals with direct gaps over 1.2 eV, it missed the refractive index measured below the gap by 3% on average, while Abbe numbers were about a quarter too high, and absorption near the edge was often only half the measured."}, "notes": ["If p, d or f levels of Tl form a band edge, spin–orbit coupling mixes them, which can brighten a weak or forbidden transition, though not one that parity forbids, and can shrink the spread between polarisations.", "The onsets rest on HSE06's gap, which is too narrow in such halides, and leave out excitons, which lower a real edge and so take back part of that error. In our tests on five, that gap lay from 1.5 eV under the measured edge of absorption to 0.3 above it.", "The remaining notes are on the crystal's structure and ground state.", "The gap of a halide in r²SCAN is typically 25 to 35% too narrow, by our tests."], "values": {"refractive_index_at_long_wavelengths": 1.48, "electronic_permittivity": 2.2, "refractive_index_at_589_nm": 1.5, "refractive_index_at_589_nm_by_polarisation": {"across c": 1.49, "along c": 1.52}, "birefringence_at_long_wavelengths": 0.034, "birefringence_at_589_nm": 0.036, "abbe_number": 50, "onset_of_direct_absorption_at_1_per_μm_eV": 5.85, "onset_above_band_gap_eV": 0.38, "onset_of_direct_absorption_at_10_per_μm_eV": 6.19, "direct_absorption_at_589_nm_per_μm": 0, "efficiency_of_an_ideal_solar_cell_0.5_μm_thick_by_direct_absorption_percent": 0.0}, "structure": {"cell": {"a": 4.949, "c": 9.907}, "sites": [["Na", "2a", 0, 0, 0], ["Tl", "2a", 0, 0, 0.3324], ["Mg", "2a", 0, 0, 0.6672], ["F", "4c", 0.1833, 0.1833, 0.5112], ["F", "4c", 0.1914, 0.1914, 0.8161], ["F", "4c", 0.2144, 0.2144, 0.1733]], "relaxed_in": "r²SCAN", "starting_structure": "a calculated one from the Alexandria database"}, "ground_state": {"method": "r²SCAN", "program": "dft", "energy_above_hull_meV_per_atom": 21, "magnetic_order": "none"}, "notes_on_the_results": {"notes": ["Every transition is moved up by 1.36 eV, which makes the least direct gap 5.57 eV, as in HSE06. The band gap in HSE06 is 5.47 eV, and without phonons nothing is absorbed between the two.", "The transition across r²SCAN's least direct gap, at Γ, is forbidden or nearly so: its Kane energy 2|p|²/m is under 0.01 eV. The first transition at that point whose mean Kane energy is 1 eV or more lies 0.29 eV higher.", "Some polarisation reaches 1 per μm at 5.84 eV, and at 6.04 eV all of them do, a spread of 0.19 eV. By axis, it is first reached at 5.84 eV across c and 6.04 eV along c.", "Up to 13 eV, the mean ε₂, smoothed by 0.1 eV, has peaks of 1.6 at 7.7 eV, 1.8 at 8.8 eV and 1.3 at 11.5 eV."]}, "run_times": {"this_property": ["HSE06 single point (18 atoms, 32 k-points): 23 s on 16 vCPUs (Intel Xeon).", "r²SCAN single point with independent-particle optics (18 atoms, 64 k-points, 127 bands, k·p interpolation between the k-points): 72 s on 4 vCPUs (Intel Xeon).", "r²SCAN single point with independent-particle optics (18 atoms, 64 k-points, 1 k-point for the optics, 31 empty bands): 27 s on 4 vCPUs (Intel Xeon).", "Together these used 13 vCPU-minutes."]}}